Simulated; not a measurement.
{"formula": "KCeI4", "space_group": "C2/m", "property": "refractive index and optical absorption", "method": {"name": "r²SCAN+rVV10 by independent particles, moved to HSE06's gap, without excitons, local fields, phonons or spin–orbit coupling", "program": "dft", "known_error": "We have no test on magnets, and in our tests on 54 other crystals with direct gaps over 1.2 eV, it missed the refractive index measured below the gap by 3% on average."}, "notes": ["Spin–orbit coupling, which is left out, splits a partly filled f shell, and may change the gap and this spectrum markedly.", "The onsets share the error of HSE06's gap. We have no test on such magnets, and in our tests on 44 magnetic insulators of 3d metals HSE06 missed the measured gap by 0.7 eV on average.", "The remaining notes are on the crystal's structure and ground state.", "r²SCAN leaves the 4f electron of trivalent Ce at the Fermi level, which can make an insulator a metal. A partly filled 4f shell has several states in r²SCAN, and a calculation can end in one that is up to 0.1 eV per atom above the lowest.", "r²SCAN+rVV10 can choose the wrong magnetic order, or give one to a crystal that really has none."], "caution": "Some of these results are doubtful; see the notes after them.", "values": {"refractive_index_at_long_wavelengths": 1.79, "electronic_permittivity": 3.22, "refractive_index_at_589_nm": 1.83, "refractive_index_at_589_nm_by_polarisation": {"at 24° from a": 1.8, "along b": 1.83, "at 36° from c": 1.86}, "birefringence_at_long_wavelengths": 0.058, "birefringence_at_589_nm": 0.066, "abbe_number": 32, "onset_of_direct_absorption_at_1_per_μm_eV": 4.77, "onset_above_band_gap_eV": 1.37, "onset_of_direct_absorption_at_10_per_μm_eV": 5.7, "direct_absorption_at_589_nm_per_μm": 0, "efficiency_of_an_ideal_solar_cell_0.5_μm_thick_by_direct_absorption_percent": 0.0}, "structure": {"cell": {"a": 13.994, "b": 4.705, "c": 8.622, "beta": 102.76}, "sites": [["K", "2a", 0, 0, 0], ["Ce", "2d", 0, 0.5, 0.5], ["I", "4i", 0.1283, 0, 0.3998], ["I", "4i", 0.3679, 0, 0.1614]], "relaxed_in": "r²SCAN+rVV10", "starting_structure": "a calculated one from the Alexandria database"}, "ground_state": {"method": "r²SCAN+rVV10", "program": "dft", "energy_above_hull_meV_per_atom": 65, "magnetic_order": "antiferromagnetic", "kind_of_order_is_decided_in_this_method": false}, "notes_on_the_results": {"notes": ["Every transition is moved up by 2.44 eV, which makes the least direct gap 3.53 eV, as in HSE06. The band gap in HSE06 is 3.40 eV, and without phonons nothing is absorbed between the two.", "The transition across r²SCAN+rVV10's least direct gap is forbidden or nearly so: its Kane energy 2|p|²/m is under 0.01 eV. No transition at that point up to 3.0 eV higher has a mean Kane energy of 1 eV.", "Direct absorption that is under 1 per μm, but can still matter in a thick piece, begins at the least direct gap of 3.53 eV.", "Some polarisation reaches 1 per μm at 4.29 eV, but from 4.37 to 4.74 eV none does, and only at 4.84 eV do they all. The first polarisation lies at 45° from c and the last at 25° from a, 83° apart. In between, the strongest absorption falls back to 0.25 per μm, at 4.57 eV.", "Up to 11 eV, the mean ε₂, smoothed by 0.1 eV, has peaks of 0.53 at 5.2 eV, 4.7 at 6.9 eV, 5.1 at 8.8 eV and 4.9 at 9.9 eV.", "The shift exceeds the gap that it corrects, so the strength of the absorption near the edge is uncertain. Where that absorption is strong, the index is uncertain too, even at long wavelengths. In a magnet one shift for all transitions is crude, and those within an ion's own shell, which colour many such crystals, are missing. Local fields would lower the index and the absorption most for light polarised perpendicular to its layers. In our tests on four layered semiconductors, that index less the one within the layers was 0.2 to 0.6 too high, so a large birefringence may be half the real one, and a small one many times too small or of the wrong sign. If p, d or f levels of I form a band edge, spin–orbit coupling mixes them, which can brighten a weak or forbidden transition, though not one that parity forbids, and can shrink the spread between polarisations. r²SCAN+rVV10 misplaces the f levels of Ce, so the transitions from or to them are unreliable.", "A weaker band lies below the main absorption, and the onset at 1 per μm may be either's.", "The remaining notes are on the crystal's structure and ground state.", "The magnetic order is undecided, since the states that were compared may fill their orbitals differently.", "Beside the open 4f shell of trivalent Ce, the gap in r²SCAN+rVV10 usually opens at the 4f levels, and one of this size was typically a third of HSE06's in our tests."]}, "run_times": {"this_property": ["HSE06 single point with band energies (12 atoms, 12 k-points, bands at 6 k-points, spin-polarised): 8.8 min on 16 vCPUs (Intel Xeon).", "r²SCAN+rVV10 single point with independent-particle optics, 2 runs (12 atoms, 75 k-points, spin-polarised): 2.1 min (1 k-point for the optics, 47 empty bands) and 42 min (115 empty bands, k·p interpolation between the k-points) on 16 vCPUs (Intel Xeon).", "Together these used 14 vCPU-hours."]}}